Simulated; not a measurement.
{"material": "P4/mmm CoPt(101) on I4/mcm Ir₃Si(101)", "family": "joints between two conductors", "design": {"substrate": "Ir3Si", "film": "CoPt", "fit": 1}, "method": "One abrupt interface between two stoichiometric slabs in vacuum, at 0 K, with the film strained to the substrate. Indices are on the axes of each space group's standard setting. Each crystal was relaxed beforehand in r²SCAN+rVV10 in VASP. The learned potential PET-MAD ranked its faces and endings, and with D3 chose the arrangement, and but for magnetic metals and some other magnets set the film's thinning and inner displacements and each slab's far face, which DFT holds as they are. r²SCAN+rVV10 in our DFT code (PAW, 480 eV, dipole correction) relaxed up to 6 Å on each side of the interface, and the same atoms of each slab alone, for up to three pairs of endings. The values are those of the pair with the highest work of separation less the cost of its two cuts, which is the potential's less what the bare slabs gain in DFT.", "check_against_measurements": {"summary": "The works were compared with published values for 30 pairs. The 6 pairs of solid elements, whose values rest on estimated surface energies, were 0.27 J/m² off (root mean square), but the 24 of a metal on a carbide, nitride or boride, mostly measured as liquid drops and then raised by 28% (the median by which the solid metals' calculated surface energies exceed their liquids' measured surface tensions), were 1.3 J/m² too high on average, and their differences hardly beat predicting none (1.15 against 1.26 J/m²). The work functions of 41 faces, nearly all of elements, were 0.31 eV off, and 0.11 eV too low on average. Works between other compounds, and the distance, are unchecked. About a fifth of the library was added after this comparison: most of its magnets, ordered alloys and semimetals, every crystal of over 24 atoms, and those with Pr, Nd or a noble gas.", "properties": {"work of separation": {"bar": "missed, with an error in a change of 1.18 J/m², against a bar of 0.45 and 1.44 for predicting no change", "least_change_taken_as_resolved": "1.45 J/m²"}, "contact potential": {"bar": "missed, with an error in a change of 0.41 eV, against a bar of 0.30 and 0.82 for predicting no change", "least_change_taken_as_resolved": "0.45 eV"}}}, "warnings": ["Nothing tests how far the two crystals would react in time, or whether this interface could be grown. Other faces, endings or oxygen contents can give very different values."], "substrate": {"formula": "Ir3Si", "space_group": "I4/mcm", "lattice_lengths_A": [5.228, 5.228, 7.962], "face": "(101)", "cells_in_the_ending": 1, "outer_planes_before_relaxing": "Ir₂Si, Ir at 0.6 Å, Ir₂Si at 2.4 Å, Ir at 2.8 Å", "on_the_relaxed_bare_face": "each element's outermost atom lies at a depth of 0.0 Å for Ir and 0.1 Å for Si", "bare_work_function_eV": 5.16}, "film": {"formula": "CoPt", "space_group": "P4/mmm", "lattice_lengths_A": [2.672, 2.672, 3.711], "face": "(101)", "cells_in_the_ending": 1, "outer_planes_before_relaxing": "CoPt, CoPt at 2.2 Å", "on_the_relaxed_bare_face": "each element's outermost atom lies at a depth of 0.0 Å for Pt and 0.1 Å for Co", "note": "The lattice lengths are the unstrained crystal's, and the bare levels the strained film's.", "bare_work_function_eV": 5.1}, "fit": "2 cells of CoPt(101) on 1 of Ir₃Si(101), with [11-1] along [010], in 24.9 Å² and 48 atoms; the film is strained by +3.3% and −1.4% in the plane and −1.1% along its normal", "values": {"work_of_separation_J_per_m2": 4.67, "shortest_distance_across_A": 2.48, "contact_potential_eV": -0.06}, "standard_errors": {}, "definitions": {"work_of_separation_J_per_m2": "The energy to part the interface into two relaxed slabs, with the film still strained.", "shortest_distance_across_A": "The shortest distance between an atom of the substrate and one of the film.", "contact_potential_eV": "The film's work function less the substrate's, on the bare faces that join."}, "search": ["the learned potential PET-MAD, with D3's dispersion, relaxed 32 placings, and has a work of separation of 5.03 J/m² for this one", "Ir₃Si ends, before relaxing and in one cell of its face, in Ir₂Si, Ir at 0.6 Å, Ir₂Si at 2.4 Å, Ir at 2.8 Å", "CoPt ends, before relaxing and in one cell of its face, in CoPt, CoPt at 2.2 Å", "CoPt's (101) is (111) on the fcc-like axes that are often used for it", "the potential has no spin, and was given Ni in place of Co", "in the search, ferromagnetic CoPt kept its bulk's structure throughout"], "other_endings": [], "bonding": "shortest distance across 2.48 Å (Pt–Si, the film's atom first); contacts within 1.17 times their covalent radii and 0.7 Å of both atoms' shortest: Pt–Si 8.0 per nm² at 2.48–2.59 Å, Co–Ir 16.1 per nm² at 2.53–2.65 Å, Pt–Ir 20.1 per nm² at 2.72–2.91 Å", "structure": {"cell_A": [[5.228, 0.0, 0.0], [2.614, 4.762, 0.0], [0.0, 0.0, 38.4]], "symbols": "Ir Ir Si Ir Ir Ir Si Ir Ir Ir Si Ir Ir Ir Si Ir Ir Ir Si Ir Ir Ir Si Ir Co Pt Co Pt Co Pt Co Pt Co Pt Co Pt Co Pt Co Pt Co Pt Co Pt Co Pt Co Pt", "substrate_atoms": 24, "positions_from_the_learned_potential_A": [[1.62, 1.32, 7.25], [2.54, 4.02, 7.41], [5.36, 4.0, 7.31], [4.23, 1.87, 7.59], [6.2, 2.88, 9.32], [2.64, 0.68, 9.59], [5.23, 0.68, 9.44], [3.6, 3.25, 9.82], [6.9, 4.35, 11.43], [5.23, 2.14, 11.74], [2.6, 2.13, 11.72], [4.26, 4.69, 12.01], [3.58, 0.99, 13.62], [2.61, 3.54, 13.91], [5.22, 3.54, 13.9], [0.96, 1.33, 14.19], [4.26, 2.4, 15.8], [2.64, 0.18, 16.03], [5.19, 0.2, 16.11], [1.67, 2.71, 16.37], [3.63, 3.87, 17.99], [5.21, 1.66, 18.24], [2.55, 1.65, 18.42], [6.21, 4.24, 18.42], [2.76, 1.51, 31.15], [6.68, 3.89, 31.15], [1.42, 2.32, 29.0], [4.04, 2.32, 29.0], [5.31, 3.13, 26.86], [2.7, 3.13, 26.86], [2.67, 1.57, 24.71], [6.59, 3.95, 24.71], [1.33, 2.38, 22.57], [3.94, 2.38, 22.57], [3.91, 0.81, 20.42], [2.6, 3.19, 20.42], [4.07, 3.89, 31.15], [5.38, 1.51, 31.15], [2.73, 4.7, 29.0], [5.34, 4.7, 29.0], [4.01, 0.75, 26.86], [1.39, 0.75, 26.86], [3.97, 3.95, 24.71], [5.28, 1.57, 24.71], [2.64, 4.76, 22.57], [5.25, 4.76, 22.57], [5.22, 3.19, 20.42], [1.3, 0.81, 20.42]], "relaxed_positions_A": [[1.62, 1.32, 7.25], [2.54, 4.02, 7.41], [5.36, 4.0, 7.31], [4.23, 1.87, 7.59], [6.2, 2.88, 9.32], [2.64, 0.68, 9.59], [5.23, 0.68, 9.44], [3.6, 3.25, 9.82], [6.9, 4.35, 11.43], [5.23, 2.14, 11.74], [2.6, 2.13, 11.72], [4.26, 4.69, 12.01], [3.58, 0.99, 13.62], [2.61, 3.56, 13.9], [5.22, 3.57, 13.91], [0.96, 1.37, 14.2], [4.25, 2.45, 15.82], [2.6, 0.26, 16.09], [5.17, 0.25, 16.07], [1.64, 2.82, 16.38], [3.54, 3.95, 17.97], [5.18, 1.76, 18.3], [2.58, 1.73, 18.3], [6.13, 4.31, 18.53], [2.72, 1.35, 31.21], [6.65, 3.73, 31.21], [1.39, 2.16, 29.06], [4.0, 2.16, 29.06], [5.28, 2.97, 26.91], [2.66, 2.97, 26.91], [2.65, 1.44, 24.76], [6.6, 3.84, 24.73], [1.31, 2.27, 22.54], [3.9, 2.39, 22.66], [4.14, 0.89, 20.58], [2.62, 3.2, 20.44], [4.03, 3.73, 31.21], [5.34, 1.35, 31.21], [2.69, 4.54, 29.06], [5.31, 4.54, 29.06], [3.97, 0.59, 26.91], [1.35, 0.59, 26.91], [3.98, 3.89, 24.77], [5.27, 1.48, 24.76], [2.7, 4.77, 22.58], [5.3, 4.72, 22.58], [5.27, 3.03, 20.54], [1.49, 0.7, 20.27]], "largest_force_eV_per_A": 0.074}, "run_times": ["structure search with the learned potential PET-MAD and D3 (48 atoms): 95 s on 16 vCPUs (AMD EPYC).", "r²SCAN+rVV10 relaxation of a slab in our DFT code, 3 runs (24 to 48 atoms): 85 to 575 s each on 16 vCPUs (AMD EPYC).", "r²SCAN+rVV10 single point of a slab in our DFT code, 3 runs (24 to 48 atoms): 26 to 927 s each on 16 vCPUs (AMD EPYC)."]}